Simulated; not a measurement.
{"formula": "BaSr3Ni", "space_group": "Pm-3m", "property": "a calculation that gave no result", "of": {"calculation": "magnetocrystalline anisotropy", "settings": {"functional": "r2SCAN", "self-consistent": false}}, "method": {"name": "magnetocrystalline anisotropy, for the crystal as relaxed in r²SCAN", "program": "dft"}, "notes": ["The remaining notes are on the crystal's structure and ground state.", "r²SCAN can give a metal moments that are too large, or that the real one lacks, and can choose the wrong order."], "caution": "The crystal's structure or ground state is in some doubt; see the notes after the results.", "structure": {"cell": {"a": 6.094}, "sites": [["Ba", "1a", 0, 0, 0], ["Sr", "3c", 0, 0.5, 0.5], ["Ni", "1b", 0.5, 0.5, 0.5]], "relaxed_in": "r²SCAN", "starting_structure": "a calculated one from the Alexandria database"}, "ground_state": {"method": "r²SCAN", "program": "dft", "energy_above_hull_meV_per_atom": 77, "magnetic_order": "ferromagnetic"}, "notes_on_the_results": {"notes": ["No orbital moments are given, since the spins' response to spin–orbit coupling could not be solved. By its cubic symmetry the crystal has no anisotropy of second order.", "The remaining notes are on the crystal's structure and ground state.", "Another structure of this formula, one from OQMD in space group I4mm, lies 32 meV per atom below the crystal."]}, "run_times": {"this_calculation": ["r²SCAN single point with force-theorem magnetic anisotropy, stopped by an error, 2 runs (5 atoms, 256 k-points, spin-polarised): 11 to 43 s each on 16 vCPUs."]}}